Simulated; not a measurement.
{"formula": "Ni2InSi", "space_group": "P6_3/mmc", "property": "relaxed structure and formation energy", "method": {"name": "r²SCAN", "program": "dft", "known_error": "On alloys and other crystals with few anions or none in our tests, it missed measured formation enthalpies by 0.05 eV per atom and volumes by 1.5% on average. Its competing phases and elements may have used any of our builds. Put on one zero, their energies agreed within 0.13 meV per atom in nine of ten, but about one magnetic run in fifty ended in another state."}, "notes": ["A learned potential took the relaxation's first steps, and DFT finished it. No distortion of lower symmetry was looked for, except any that an order of spins or orbitals brings, so the crystal may be unstable against one.", "The hull is built from a list of measured and predicted phases of these elements, in the same method. Most of those were relaxed by a learned potential and then loosely by DFT, which in a few left the potential's cell as it was.", "In our tests the cohesive energies of 22 transition metals missed by 0.4 eV per atom on average, and a compound carries its elements' errors in proportion.", "The states at the Fermi level are averaged over about 0.1 eV.", "Our list of phases has no other structure of this formula, so none was compared."], "values": {"formation_energy_eV_per_atom": -0.343, "energy_above_hull_meV_per_atom": 53, "cohesive_energy_eV_per_atom": 4.44, "band_gap_eV": 0.0, "states_at_fermi_level_per_eV_per_atom": 0.26, "unenhanced_sommerfeld_coefficient_mJ_per_K2_per_mol_of_atoms": 0.62, "density_g_per_cm3": 7.87, "volume_Å3_per_atom": 13.73, "magnetic_order": "none", "dimensions_of_bonding": 3, "is_polar": false, "nearest_neighbours_Å": {"Ni–Si": 2.33, "Ni–In": 2.69}, "neighbours": {"Ni": "3 Si at 2.33 Å, 4 Ni (3 at 2.57 and 1 at 2.94 Å) and 4 In (3 at 2.69 and 1 at 2.72 Å)", "In": "8 Ni (6 at 2.69 and 2 at 2.72 Å) and 6 Si at 3.07 Å", "Si": "6 Ni at 2.33 Å and 6 In at 3.07 Å [distorted icosahedron]"}, "shortest_distances_of_other_pairs_Å": {"In–In": 3.89, "Si–Si": 3.89}, "lowest_mixture_of_other_formulas": [{"formula": "Ni2Si", "space_group": "Pnma", "share_of_atoms": 0.75, "formation_energy_eV_per_atom": -0.529, "structure_is_from": "the Materials Project"}, {"formula": "In", "share_of_atoms": 0.25}], "energy_above_that_mixture_meV_per_atom": 53}, "structure": {"cell": {"a": 3.891, "c": 8.375}, "sites": [["Ni", "4f", "1/3", "2/3", 0.5743], ["In", "2c", "1/3", "2/3", 0.25], ["Si", "2a", 0, 0, 0]], "relaxed_in": "r²SCAN", "before_relaxation": {"source": "a calculated one from the Alexandria database", "space_group": "P6_3/mmc", "cell": {"a": 3.925, "c": 8.504}, "sites": [["Ni", "4f", "1/3", "2/3", 0.5762], ["In", "2c", "1/3", "2/3", 0.25], ["Si", "2a", 0, 0, 0]]}}, "notes_on_the_results": {"notes": ["The formation energy is relative to ferromagnetic fcc Ni, tetragonal In and diamond Si.", "No lower state came from starting with parallel spins."]}, "run_times": {"relaxation_and_ground_state": ["The learned potential PET-OMat, first guess at the structure, which DFT may not use (8 atoms): 8 s on 4 vCPUs (AMD EPYC).", "r²SCAN single point, 5 runs (8 atoms): from 7 s (405 k-points, light settings) to 12 s (1,014 k-points) on 4 vCPUs (Intel Xeon), summing to 47 s.", "r²SCAN relaxation (8 atoms, 500 k-points, 5 steps): 16 s on 4 vCPUs (Intel Xeon).", "r²SCAN single point with band energies (8 atoms, 500 k-points, bands at 185 k-points): 19 s on 4 vCPUs (Intel Xeon).", "Together these used 6.0 vCPU-minutes."]}}